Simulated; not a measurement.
{"formula": "Ba2Cu3O4Cl2", "space_group": "I4/mmm", "property": "the elastic constants, and the bulk, shear and Young's moduli, in a hybrid", "method": {"name": "small strains in a hybrid, starting from the crystal as relaxed in PBE0", "program": "dft", "run_in": "PBE0", "as_run": ["The DFT code strained the relaxed crystal in PBE0. Its stresses aren't corrected for its coarse k-mesh, since we make no such correction for a magnetic insulator."], "by_quantity": ["bulk modulus: PBE0, Hill's mean"], "in_general": "The crystal is strained slightly along each independent direction, in the hybrid that relaxed it and its own magnetic order. Each cell's atoms are relaxed on a coarse k-mesh, and r²SCAN's change of stress on a fine one corrects for that, except in a magnetic or correlated insulator, or where a strain nearly closes r²SCAN's gap. The moduli are Hill's means at 0 K. The DFT code relaxes the crystal and each strained cell's atoms, and gives the stresses. Our own scripts combine them and fit the constants."}, "notes": ["The DFT code strained the relaxed crystal in PBE0. Its stresses aren't corrected for its coarse k-mesh, since we make no such correction for a magnetic insulator."], "caution": "Some of these results are doubtful; see the notes after them.", "values": {"bulk_modulus_in_GPa": 56, "shear_modulus_in_GPa": 28, "Young's_modulus_in_GPa": 72}, "structure": {"cell": {"a": 5.507, "c": 14.157}, "sites": [["Ba", "4e", 0, 0, 0.3635], ["Cu", "2a", 0, 0, 0], ["Cu", "4c", 0, 0.5, 0], ["O", "8h", 0.2479, 0.2479, 0], ["Cl", "4d", 0, 0.5, 0.25]], "relaxed_in": "PBE0", "starting_structure": "a measured one from the Crystallography Open Database"}, "notes_on_the_results": {"notes": ["Elastic constants in GPa (atoms relaxed under strains of about 1%, x along a and y in the plane of a and b, averaged over magnetic domains): C₁₁ = 190, C₁₂ = 67.4, C₁₃ = 27.2, C₃₃ = 39.5, C₄₄ = 16.4, C₆₆ = 35.2.", "A polycrystal, by Hill's mean: bulk modulus 55.9 GPa, shear modulus 28.2 GPa, Young's modulus 72.5 GPa, Poisson's ratio 0.28. The crystal is so anisotropic that the mean is only a rough guide, since Reuss's and Voigt's bounds put the bulk modulus between 38.1 and 73.7 GPa and the shear modulus between 23.0 and 33.5 GPa."]}, "run_times": {"this_calculation": ["PBE0 relaxation in a fixed cell for the elastic constants, 7 runs (11 atoms, 75 k-points, spin-polarised): from 84 s to 6.2 min (both of those: 4 steps) on 16 vCPUs, summing to 18 min."]}}